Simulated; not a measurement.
{"formula": "BaIn2Bi", "space_group": "Cmcm", "property": "orbital make-up of the electronic states", "method": {"name": "r²SCAN+rVV10, with Löwdin's projections of the states", "program": "our DFT code", "known_error": "In our tests on 61 crystals, our DFT code and VASP agreed within 0.05 eV on a centre and 1 point on a share nine times in ten, but another choice of orbitals often changes a share by 10 to 60% of itself, and typically moves a centre by 0.1 eV, or by 0.3 for an early metal's d and 0.7 for a metal's p."}, "notes": ["Our DFT code projects the states on free atoms' orbitals, made orthogonal by Löwdin's method, and our own script averages over energy, so counts and shares are approximate.", "A shell's centre is the mean energy of the middle 80% of its filled states, over all its element's atoms, and its marks are the means around their 10% and 90% points. Its count includes its share of the bonds, so a formally empty shell has one too.", "Energies are from the Fermi level, and states are counted down to −17 eV. A shell may have gaps between its marks, so its centre is a mean and needn't be a level. Weight in a distant band can pull a mark far out, and the centre too.", "Densities of states are of both spins, and are converged to about 5%, except beside narrow peaks and in dips. Those at the Fermi level are averaged over about 0.1 eV, so beside a steep edge they take in its tail.", "The rest of the states lies in shells that aren't named, such as most elements' outer s, or in no orbital, as between the atoms. Most metals' empty p shells aren't projected on, so their neighbours' counts and shares take in part of that weight.", "The empty d shell of Ba is projected on for the shares, and not for the counts.", "The d shell of Ba is wide enough to take in part of the neighbours' states, so its weight at the Fermi level can be too high.", "These states are calculated without spin–orbit coupling, which would split Ba 5p, Bi 6p and In 5p."], "values": {"filled_shells": {"Ba 5p": {"electrons_per_atom": 6.0, "centre_eV": -14.28, "lower_mark_eV": -14.4, "upper_mark_eV": -14.1}, "In 5s": {"electrons_per_atom": 1.2, "centre_eV": -5.5, "lower_mark_eV": -8.5, "upper_mark_eV": -1.7}, "In 5p": {"electrons_per_atom": 2.2, "centre_eV": -2.89, "lower_mark_eV": null, "upper_mark_eV": -0.6}, "Bi 6s": {"electrons_per_atom": 1.8, "centre_eV": -10.85, "lower_mark_eV": -12.1, "upper_mark_eV": -6.3}, "Bi 6p": {"electrons_per_atom": 3.8, "centre_eV": -2.39, "lower_mark_eV": -5.5, "upper_mark_eV": -0.7}}, "states_at_the_fermi_level_per_eV_per_atom": 0.39, "mean_states_per_eV_per_atom_in_ranges_from_the_fermi_level": {"−1.5 to 0 eV": 0.5, "−0.3 to 0 eV": 0.42, "0 to 0.3 eV": 0.4, "0 to 1.5 eV": 0.38}, "shares_at_the_fermi_level_percent": {"In 5p": 37, "Bi 6p": 26, "Ba 5d": 18, "In 5s": 11, "Bi 6s": 4, "the rest": 4}, "states_at_the_fermi_level_per_eV_per_atom_of_its_element": {"Ba 5d": 0.27, "In 5s": 0.087, "In 5p": 0.29, "Bi 6s": 0.057, "Bi 6p": 0.4}}, "structure": {"cell": {"a": 4.832, "b": 20.876, "c": 5.37}, "sites": [["Ba", "4c", 0, 0.1007, 0.25], ["In", "4c", 0, 0.3208, 0.25], ["In", "4c", 0, 0.7418, 0.25], ["Bi", "4c", 0, 0.4614, 0.25]], "relaxed_in": "r²SCAN+rVV10", "starting_structure": "a calculated one from the Alexandria database"}, "ground_state": {"method": "r²SCAN+rVV10", "program": "our DFT code", "energy_above_hull_meV_per_atom": 50, "magnetic_order": "none"}, "notes_on_the_results": {"notes": ["Part of In 5p lies far down, among the s bands, which pull its lower mark down to −8.0 eV, so that isn't given as a value.", "Within 1.5 eV of the Fermi level the density of states, per eV and atom and averaged over about 0.1 eV, is highest (0.78) at the lower end of that range. Within 1.5 eV of the Fermi level it is lowest (0.30) at +1.05 eV."]}, "run_times": {"this_property": ["Our DFT code, r²SCAN+rVV10 single point with density of states, 2 runs (8 atoms, 448 k-points, 2,352-point k-mesh for the density of states): 46 s each on 16 vCPUs (AMD EPYC).", "Of these, the runs added for the analysis of the shells (methods run: r²SCAN+rVV10) used 12 vCPU-minutes.", "Of these, the runs added for the analysis of the Fermi level (methods run: r²SCAN+rVV10) used 12 vCPU-minutes.", "A calculation may also rest on runs that weren't added for it."]}}